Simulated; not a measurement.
{"formula": "Ba3Lu2O6", "space_group": "I4/mmm", "property": "core-level binding energy in X-ray photoemission", "of": {"line": "Ba 3d5/2"}, "method": {"name": "HSE06 without the valence electrons' spin–orbit coupling, with a core electron taken out of one atom in a supercell of 44 atoms, and the valence electrons relaxed (ΔSCF)", "program": "dft", "known_error": "In our tests without moments, this calculation in HSE06 put 15 measured lines of elements past Ti too low by 0.4 to 2.8 eV, and in our runs it put the 3d lines of Ba and Cs about 5 eV below estimates that add r²SCAN's shift to the metal's measured line, so only differences between one element's crystals should be set against measurements."}, "notes": ["The hole leaves the supercell charged. The DFT code adds 0.56 eV for its periodic images, with the electrons' permittivity of 3.8 to 4.1 that it gives in r²SCAN.", "Counted from the valence band's top, an energy tells as much of that top as of the atom's charge, and a spectrum that is counted from the Fermi level would lie higher.", "The sites of Ba are numbered as the structure lists them, and a value without a site is the mean over its atoms.", "The energies are the calculation's own, with no measured line to set their scale. In the supercell, the DFT code's search for a lower state of the electrons was off. Satellites, vibrations and surfaces are left out.", "The remaining notes are on the crystal's structure and ground state.", "The gap in r²SCAN is typically 20 to 30% too narrow, by our tests."], "structure": {"cell": {"a": 4.296, "c": 21.443}, "sites": [["Ba", "2a", 0, 0, 0], ["Ba", "4e", 0, 0, 0.1825], ["Lu", "4e", 0, 0, 0.3982], ["O", "4e", 0, 0, 0.3021], ["O", "8g", 0, 0.5, 0.0838]], "relaxed_in": "r²SCAN", "starting_structure": "a calculated one, made by putting other elements into a structure from the Materials Project or the Crystallography Open Database and relaxing it with the learned potential PET-OMat"}, "values": {"binding_energy_from_the_valence_band_top_eV": 773.64, "binding_energy_from_the_valence_band_top_by_site_eV": {"Ba1": 773.03, "Ba2": 773.95}, "counted_from": "the valence band's top"}, "ground_state": {"method": "r²SCAN", "program": "dft", "energy_above_hull_meV_per_atom": 16, "magnetic_order": "none"}, "notes_on_the_results": {"notes": ["The same calculation in plain r²SCAN gives a mean of 777.32 eV. Part of that difference is the core's own, and alike in all of the element's crystals."]}, "run_times": {"this_property": ["HSE06 single point (11 atoms, 36 k-points): 16 s on 16 vCPUs (AMD EPYC).", "r²SCAN DFPT permittivity and Born charges with their ground state (11 atoms, 100 k-points, further k-points of its own for the field's response): 13 s on 16 vCPUs (AMD EPYC).", "pydefect, image-charge correction: 2 s on 4 vCPUs (Intel Xeon).", "HSE06 ΔSCF core-level binding energy from a ground state and a spin-polarised core-hole run, 2 runs (44 atoms, 9 k-points): 17 to 29 min each on 16 vCPUs (AMD EPYC).", "r²SCAN single point (11 atoms, 36 k-points): 9 s on 4 vCPUs (AMD EPYC).", "r²SCAN ΔSCF core-level binding energy from a ground state and a spin-polarised core-hole run, 2 runs (44 atoms, 9 k-points): 34 to 65 s each on 16 vCPUs (AMD EPYC).", "Together these used 13 vCPU-hours."]}}